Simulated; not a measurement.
{"formula": "Sr2Rh2Ge", "space_group": "C2/c", "property": "Bader charges", "method": {"name": "r²SCAN, with Bader's analysis of the density", "program": "our DFT code", "known_error": "In our tests on over 100 crystals, our DFT code's and VASP's mean charges of an element differed by 0.01 e in the median, and by about 0.3 e at most, in perchlorates, where our DFT code's match a calculation with all the electrons."}, "notes": ["A Bader charge is not an oxidation state: in a salt it's usually smaller, and in an alloy it also counts how the atoms share the space.", "Our own script averages the atoms' charges, and gives any maximum of the density on a bond between two like atoms of a non-metal or metalloid to those atoms.", "Electrons between the atoms, as in an electride, count as an atom's unless the density has a maximum there."], "caution": "The crystal's structure or ground state is in some doubt; see the notes after the results.", "structure": {"cell": {"a": 10.144, "b": 5.99, "c": 7.683, "beta": 102.04}, "sites": [["Sr", "8f", 0.1476, 0.1312, 0.1432], ["Rh", "8f", 0.1276, 0.3665, 0.508], ["Ge", "4e", 0, 0.5848, 0.25]], "relaxed_in": "r²SCAN", "starting_structure": "a calculated one from the Open Quantum Materials Database"}, "values": {"mean_charges_e": {"Sr": 1.28, "Rh": -1.15, "Ge": -0.28}, "mean_basin_volumes_Å3": {"Sr": 19.4, "Rh": 26.3, "Ge": 22.7}}, "ground_state": {"method": "r²SCAN", "program": "our DFT code", "energy_above_hull_meV_per_atom": 15, "magnetic_order": "none"}, "notes_on_the_results": {"notes": ["The remaining notes are on the crystal's structure and ground state.", "The crystal lies 15 meV per atom above another structure of this formula, one built by analogy with a form of Ca₂Pd₂Ge, in space group Fdd2."]}, "run_times": {"this_property": ["Our DFT code, r²SCAN single point with Bader charges (10 atoms, 405 k-points): 14 s on 16 vCPUs (AMD EPYC)."]}}